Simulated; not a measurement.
{"formula": "Y2CrO6", "space_group": "C2/c", "property": "surface energy and band edges", "of": {"face": "(1 1 0)", "termination": "Y, with Y at 0.09 Å and 4 O at 0.26 Å beneath it as cut"}, "method": {"name": "r²SCAN on a slab", "program": "dft"}, "notes": ["The cut breaks 22.2 Y–O (2.24 to 2.69 Å) bonds per nm², for the two new faces together.", "The slab is bare and stoichiometric. A learned potential (PET-OMat) chose its cut and starting positions, from which r²SCAN relaxed it.", "The remaining notes are on the crystal's structure and ground state.", "The gap in r²SCAN is typically 20 to 30% too narrow, by our tests."], "caution": "Some of these results are doubtful; see the notes after them.", "values": {"surface_energy_J_per_m2": null, "ionisation_energy_eV": null, "electron_affinity_eV": null}, "structure": {"cell": {"a": 13.301, "b": 4.316, "c": 8.108, "beta": 108.49}, "sites": [["Y", "8f", 0.175, 0.0115, 0.0861], ["Cr", "4e", 0, 0.4571, 0.25], ["O", "8f", -0.0007, 0.2299, 0.4126], ["O", "8f", 0.1051, 0.3263, 0.8062], ["O", "8f", 0.2408, 0.4699, 0.6216]], "relaxed_in": "r²SCAN", "starting_structure": "a calculated one from the Open Quantum Materials Database", "slab": {"atoms": 54, "thickness_A": 12.3, "surface_cell": {"a": 6.99, "b": 8.11, "gamma": 107.6}}}, "ground_state": {"method": "r²SCAN", "program": "dft", "energy_above_hull_meV_per_atom": 0, "magnetic_order": "none"}, "notes_on_the_results": {"notes": ["More than 3.5 Å below the face, neighbouring atoms move 0.7 Å against each other as the slab relaxes, so it may no longer be a piece of this crystal. So its figures are unreliable, and none is given as a value."], "on_the_method": {"known_error": "None applies, since it gives no value."}}, "run_times": {"this_property": ["The learned potential PET-OMat, first guess at the structure, which DFT may not use (18 atoms): 10 s on 4 vCPUs (AMD EPYC).", "The learned potential PET-OMat, screening and relaxations of candidate slabs, 4 runs (at most 128 atoms): from 1.8 min (1 face) to 13 min (13 faces) on 16 vCPUs (AMD EPYC), summing to 21 min.", "r²SCAN relaxation in a fixed cell, 7 runs (cell with vacuum): from 21 s (36 atoms, 12 k-points, 7 steps) to 58 s (90 atoms, 6 k-points, 9 steps) on 16 vCPUs (AMD EPYC), summing to 3.8 min.", "r²SCAN single point, 8 runs (cell with vacuum): from 11 s (36 atoms, 15 k-points) to 29 s (90 atoms, 9 k-points) on 16 vCPUs (AMD EPYC), summing to 2.4 min.", "r²SCAN single point, 5 runs: from 14 s to 21 s (both of those: 36 atoms, 6 k-points, cell with vacuum) on 4 vCPUs (AMD EPYC), summing to 87 s.", "r²SCAN single point with band energies, 3 runs (cell with vacuum): from 41 s (54 atoms, 15 k-points, bands at 35 k-points) to 69 s (90 atoms, 9 k-points, bands at 20 k-points) on 16 vCPUs (AMD EPYC), summing to 2.6 min.", "r²SCAN single point with band energies, 2 runs (18 atoms, bands at 1 k-point): 8 s (36 k-points) and 11 s (60 k-points) on 4 vCPUs (AMD EPYC).", "HSE06 single point with band energies (18 atoms, 60 k-points, bands at 2 k-points): 24 s on 16 vCPUs (AMD EPYC).", "HSE06 single point, 3 runs (cell with vacuum): from 35 s (36 atoms, 6 k-points) to 74 s (54 atoms, 4 k-points) on 16 vCPUs (AMD EPYC), summing to 2.5 min.", "Together these used 8.8 vCPU-hours.", "These runs were for 4 cuts of its faces together."]}}